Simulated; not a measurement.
{"formula": "LaRu4P12", "space_group": "Im-3", "property": "the thermal expansion, the Grüneisen parameter, and the volume and bulk modulus when warm", "method": {"name": "quasi-harmonic phonons, starting from the crystal as relaxed in r²SCAN", "program": "The DFT code; the learned potential PET-MAD; the learned potential PET-OMat", "settings": {"functional": "PBEsol", "axes": false}, "run_in": "PBEsol", "by_quantity": ["bulk modulus: PBEsol, Reuss's bound at 300 K, on the crystal relaxed again in that", "Grüneisen parameter, linear thermal expansion: PBEsol, quasi-harmonic to first order, at 300 K, on the crystal relaxed again in that", "heat capacity: PBEsol, quasi-harmonic to first order, at constant pressure, with the electrons' part, if any, at 300 K, on the crystal relaxed again in that", "mean linear thermal expansion: PBEsol, quasi-harmonic to first order, on the crystal relaxed again in that"], "in_general": "Phonons at a few wavevectors are calculated with the crystal pulled and pushed, after relaxing it in the chosen functional. Grüneisen's relation gives the expansion, at the volume of 0 K. Further anharmonicity and magnetic disorder are left out. For 50 simple crystals at 300 K, PBEsol and r²SCAN were typically 5–10% off measurement, and one time in ten a quarter off (Adachi, 2009; Corruccini and Gniewek, 1961; others). The DFT code gives the forces and stresses. Our own scripts take the compliance and the phonons by finite differences, and sum over the modes. Learned potentials, on structures that they relaxed, usually guide the choice of wavevectors and swelling.", "caveats": ["Learned potentials only chose its wavevectors and screened its stability.", "This first-order formula was chosen here over the full quasi-harmonic one because it matched measured expansions better, and this crystal may have been among those compared."]}, "notes": ["In DFT the crystal is stable at the wavevectors that were calculated, near the volume that zero-point motion gives it, and hasn't been tested elsewhere. The electrons are smeared by 0.25 eV, which can hide an instability that comes from states near the Fermi level. The crystal is stable throughout the zone in the learned potentials PET-MAD and PET-OMat, on structures that the potentials relaxed and DFT didn't. Left out are defects, melting and other changes of phase, and any anharmonicity beyond the modes' shift with strain."], "structure": {"cell": {"a": 8.085}, "sites": [["La", "2a", 0, 0, 0], ["Ru", "8c", 0.25, 0.25, 0.25], ["P", "24g", 0, 0.1439, 0.3583]], "relaxed_in": "r²SCAN", "starting_structure": "a calculated one from the Materials Project"}, "values": {"mean_linear_thermal_expansion_at_300_K_by_PBEsol_in_10⁻⁶/K": 6.3, "mean_linear_thermal_expansion_from_300_to_1000_K_by_PBEsol_in_10⁻⁶/K": 7.2, "mean_Grüneisen_parameter_at_300_K_by_PBEsol": 1.43, "thermal_pressure_coefficient_at_300_K_by_PBEsol_in_MPa/K": 3.3, "Reuss_bulk_modulus_at_300_K_by_PBEsol_in_GPa": "173.2 (and 178.7 at 0 K without vibrations)", "heat_capacity_at_constant_pressure_at_300_K_by_PBEsol_in_J/(K·mol_of_atoms)": 21.4, "volume_at_300_K_with_vibrations_by_PBEsol_in_Å³_per_atom": "15.34 (and 15.22 without them)", "mean_linear_thermal_expansion_at_300_K_in_the_full_quasi-harmonic_approximation_by_PBEsol_in_10⁻⁶/K": 6.4, "share_of_the_positive_part_of_the_expansion_at_300_K_that_modes_with_a_negative_Grüneisen_parameter_cancel_by_PBEsol_in_%": 0}, "notes_on_the_results": {"notes": ["Thermal expansion, quasi-harmonic to first order, in the DFT code with PBEsol, after relaxing the crystal again in that method, to 15.22 Å³ per atom. The phonons are frozen waves at one special wavevector, in a supercell of 34 atoms, with the crystal pulled and pushed by up to 0.8%. The wavevectors were chosen by the learned potentials PET-MAD and PET-OMat, which give 9.2 and 7.3 × 10⁻⁶/K for the mean coefficient, on structures that the potentials relaxed and DFT didn't. In our tests such a set typically missed a denser one's mean coefficient by 1%, and one time in ten by 4%.", "At 300 K the mean linear coefficient is 6.3 × 10⁻⁶/K. The mean coefficient is 2.3 at 100 K, 5.1 at 200 K, 6.8 at 400 K, 7.1 at 500 K, 7.3 at 700 K, 7.5 at 1000 K and 7.6 at 1300 K, and averages 7.2 from 300 to 1000 K. The modes and the stiffness are kept as at 0 K, so a real crystal's coefficient usually rises further when hot.", "At 300 K the coefficient is the mean Grüneisen parameter, 1.43, times the heat capacity, 2.31 J/(K cm³), over three times the bulk modulus, 175.4 GPa by Reuss's bound, all at the volume that zero-point motion gives at 0 K. The first two multiply to the thermal pressure coefficient, by which the pressure rises at fixed volume: 3.30 MPa/K. The full quasi-harmonic approximation, which lets the crystal soften as it swells and here, as a simplification, takes each frequency as a straight line in the strain, gives 6.4 × 10⁻⁶/K, which is no surer.", "The lowest third of the modes, at 168 cm⁻¹ on average and with 44% of their kinetic energy on Ru, have a Grüneisen parameter of 1.12, and add 1.8 × 10⁻⁶/K to the mean coefficient. For the middle third (301 cm⁻¹, 78% on P) those are 1.45 and 2.1, and for the highest (388 cm⁻¹, 95% on P) 1.78 and 2.3. In our test, a finer set of wavevectors typically moved such a parameter by under 0.1, but by up to 0.4, and a frequency by up to 6%. The electrons add 0.1 × 10⁻⁶/K to the mean coefficient. No mode at these wavevectors has a negative Grüneisen parameter.", "Zero-point motion changes the static crystal's volume by +0.48%, and warming to 300 K by a further +0.32%, which makes 15.34 Å³ per atom. That takes the bulk modulus from the static crystal's 178.7 GPa to 173.2. The heat capacity at 300 K is 21.2 J/(K·mol of atoms) at constant volume, and 21.4 at constant pressure. Of each, 0.1 is the electrons'.", "The calculated modes' frequencies follow, in cm⁻¹ at the volume of 0 K, with each one's Grüneisen parameter under an even pressure in brackets. At H: 3 × 87 (2.69), 3 × 135 (0.65), 3 × 158 (0.51), 3 × 204 (0.59), 3 × 218 (0.97), 218 (1.42), 3 × 234 (1.25), 2 × 239 (1.64), 3 × 275 (0.44), 3 × 309 (1.37), 2 × 336 (2.16), 3 × 344 (2.00), 3 × 359 (1.67), 3 × 361 (1.98), 365 (1.86), 2 × 375 (1.27), 3 × 377 (1.71), 401 (2.11), 2 × 407 (2.16), 3 × 408 (1.90), 473 (1.05)."], "on_the_method": {"caveats": ["The wavevectors were chosen by the learned potentials PET-MAD and PET-OMat, which give 9.2 and 7.3 × 10⁻⁶/K for the mean coefficient, on structures that the potentials relaxed and DFT didn't. In our tests such a set typically missed a denser one's mean coefficient by 1%, and one time in ten by 4%.", "For the middle third (301 cm⁻¹, 78% on P) those are 1.45 and 2.1, and for the highest (388 cm⁻¹, 95% on P) 1.78 and 2.3. In our test, a finer set of wavevectors typically moved such a parameter by under 0.1, but by up to 0.4, and a frequency by up to 6%."]}}, "run_times": {"this_calculation": ["PBEsol single point, 12 runs (17 atoms): from 4 s (32 k-points) to 10 s (7×7×7 k-mesh) on 4 vCPUs (AMD EPYC), summing to 81 s.", "PBEsol single point, 6 runs (34 atoms, 48 k-points): 16 to 28 s each on 16 vCPUs (AMD EPYC), summing to 2.1 min.", "PBEsol relaxation (17 atoms, 6×6×6 k-mesh, 5 steps): 9 s on 16 vCPUs (AMD EPYC).", "The learned potential PET-MAD, relaxation, and quasi-harmonic phonons in supercells (17-atom unit cell): 94 s on 4 vCPUs (Intel Xeon).", "The learned potential PET-OMat, relaxation, and quasi-harmonic phonons in supercells (17-atom unit cell): 79 s on 4 vCPUs (Intel Xeon).", "Together these used 53 vCPU-minutes."]}}